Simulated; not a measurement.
{"formula": "Ag2MnTi2S6", "space_group": "P-31m", "property": "magnetic ordering temperature, exchange couplings and magnons", "method": {"name": "r²SCAN fit to collinear orders' energies, with a classical Monte Carlo", "program": "The DFT code and UppASD 6.0.2", "known_error": "On insulators in our tests, it came within a quarter of the measured ordering temperature for 8 of 17, and was mostly too high."}, "notes": ["These values belong to the calculated collinear order, which may well not be the real one, and another order would have others.", "The couplings are from the energies of collinear orders, with the relaxed crystal held. 6 runs were made, in cells of up to 22 atoms. The k-meshes have 45 to 50 points.", "They are fitted to E = −Σ J e·e over pairs of unit vectors, so a positive J favours parallel spins. There are 3 couplings, out to 8.9 Å, which take in those of longer bonds. The fit has no separate term for one bond within that reach, at 8.89 Å, so its coupling is either missing or taken in by others. They have as many terms as there are energies, so nothing tests the fit.", "The model leaves out anisotropy, which can hold a collinear order against a small gain.", "The Curie–Weiss temperature is much rougher than an ordering temperature, and can have the wrong sign where couplings compete.", "A coupling's neighbours are the number of such pairs that an atom of its first site has, on average.", "With the same couplings, quantum spins S would have mean-field and Curie–Weiss temperatures (S + 1)/S times as large as these classical ones.", "For Cr, Mn, Fe and Ni, r²SCAN's couplings are about 1.2 to 2.2 times too strong (judging by Alaei et al., arXiv:2504.15764). Classical spins order too low, which partly hides that in the temperature.", "The remaining notes are on the crystal's structure and ground state.", "r²SCAN can choose the wrong magnetic order, or give one to a crystal that really has none."], "caution": "Some of these results are doubtful; see the notes after them.", "values": {"neel_temperature_K": null, "mean_field_temperature_K": null, "curie_weiss_temperature_K": -4.9, "model_keeps_the_order": false, "magnon_bandwidth_meV": null, "mean_spins_with_what_they_induce_μB": {"Mn": 5.0}, "chief_couplings": [{"pair": "Mn–Mn", "distance_Å": 6.16, "neighbours": 6, "spins": "67% opposed", "J_meV": -0.79}, {"pair": "Mn–Mn", "distance_Å": 6.41, "neighbours": 2, "spins": "opposed", "J_meV": 0.06}, {"pair": "Mn–Mn", "distance_Å": 8.89, "neighbours": 6, "spins": "33% opposed", "J_meV": 0.56}]}, "structure": {"cell": {"a": 6.156, "c": 6.41}, "sites": [["Ag", "2c", "1/3", "2/3", 0], ["Mn", "1b", 0, 0, 0.5], ["Ti", "2d", "1/3", "2/3", 0.5], ["S", "6k", 0.3399, 0, 0.2846]], "relaxed_in": "r²SCAN", "starting_structure": "a calculated one from the Alexandria database"}, "ground_state": {"method": "r²SCAN", "program": "dft", "energy_above_hull_meV_per_atom": 30, "magnetic_order": "antiferromagnetic"}, "notes_on_the_results": {"notes": ["All of one atom's couplings add up to: Mn +2.59 meV. In such a sum each counts as positive where it favours this order. In the model, parallel spins lie 1.9 meV per spin above this order, with the structure held.", "Cooled in UppASD, the model ends in a spiral or canted state, 1.5 meV per spin below this order. That gain is 54.5% of the cooled state's energy. In that state the Mn–Mn pairs at 6.16 Å that are parallel in this order have a mean cosine of −0.50, and the Mn–Mn pairs at 8.89 Å that are opposed in this order have a mean cosine of +1.00.", "In a classical Monte Carlo (UppASD) the cooled state orders at 16 K, against 22 K in mean field. Since that state isn't the collinear order that was calculated, neither of its temperatures is given as a value. The order's stiffness depends on distant couplings, which stand in for all longer ones, so the Monte Carlo's figure is rough.", "The remaining notes are on the crystal's structure and ground state.", "The crystal's relaxation moved far from the starting structure.", "The crystal's relaxation began in space group C2/m with 11 atoms in the primitive cell, and ended within 0.03 Å of the higher symmetry of space group P-31m.", "Calculated moments can open a gap as narrow as this crystal's in one that is really a metal, as r²SCAN's do in TaSe₂, though a real gap may also be wider."]}, "run_times": {"this_property": ["r²SCAN single point, 6 runs (22 atoms, spin-polarised): from 12 s (45 k-points) to 18 s (48 k-points) on 16 vCPUs (AMD EPYC), summing to 90 s.", "UppASD, classical Heisenberg Monte Carlo temperature scan with the model's ground state (2 spins and 14 couplings per cell, supercells of some thousands of spins): 26 s on 16 vCPUs (Intel Xeon).", "Together these used 31 vCPU-minutes."]}}